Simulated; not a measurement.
{"formula": "ZrPd4Au3", "space_group": "I4/mmm", "property": "plasma frequency and Fermi velocity", "method": {"name": "r²SCAN", "program": "The DFT code and BoltzTraP2 26.3.1", "known_error": "In our tests on 28 metals, its plasma frequencies missed the measured ones by 13% in the median and were mostly too high, most of all in the magnets Fe and FeSn, at 1.7 and 2.6 times the measured."}, "notes": ["BoltzTraP2 interpolated the bands from 351 irreducible k-points. The sums over the Fermi surface are at 300 K, without spin–orbit coupling. The plasma frequency is Drude's, unscreened. All electrons are taken to have one mean free path λ, which isn't calculated. Correlations that make electrons heavier are left out."], "values": {"plasma_frequency_eV": 3.52, "rms_fermi_velocity_1e5_m_per_s": 4.15, "resistivity_times_mean_free_path_1e-16_ohm_m2": 18.6, "lowest_plasma_frequency_eV": 3.31, "highest_plasma_frequency_eV": 3.61, "resistivity_times_mean_free_path_along_best_axis_1e-16_ohm_m2": 15.9, "resistivity_times_mean_free_path_along_worst_axis_1e-16_ohm_m2": 28.4}, "structure": {"cell": {"a": 4.109, "c": 15.634}, "sites": [["Zr", "2a", 0, 0, 0], ["Pd", "8g", 0, 0.5, 0.1219], ["Au", "2b", 0, 0, 0.5], ["Au", "4e", 0, 0, 0.2539]], "relaxed_in": "r²SCAN", "starting_structure": "a calculated one from the Alexandria database"}, "ground_state": {"method": "r²SCAN", "program": "dft", "energy_above_hull_meV_per_atom": 18, "magnetic_order": "none"}, "notes_on_the_results": {"notes": ["The plasma frequency is 3.61 eV in the ab plane and 3.31 along c, with a root mean square of 3.52. On their own k-mesh, these sums have 0.45 states per eV and atom at the Fermi level.", "The resistivity times λ is 15.9 × 10⁻¹⁶ Ω m² in the ab plane and 28.4 along c, with a harmonic mean of 18.6."]}, "run_times": {"this_property": ["r²SCAN single point with band energies, 2 runs (8 atoms, 400 k-points): 14 s (bands at 60 k-points) and 23 s (bands at 161 k-points) on 4 vCPUs (AMD EPYC).", "r²SCAN single point with band energies, 3 runs (8 atoms, 400 k-points): from 16 s (bands at 351 k-points) to 17 s (bands at 320 k-points) on 16 vCPUs (AMD EPYC), summing to 49 s.", "BoltzTraP2, band interpolation and Boltzmann transport, 3 runs (8 atoms, 4 bands): from 5 s (60 irreducible k-points) to 6 s (161 irreducible k-points) on 4 vCPUs (AMD EPYC), summing to 16 s.", "Together these used 17 vCPU-minutes."]}}